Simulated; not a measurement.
{"material": "amorphous Si₅₆Ge₂₄Al₂₀ oxide", "nominal_atomic_percent": {"Al": 6.9, "Ge": 8.28, "O": 65.52, "Si": 19.31}, "how_its_cells_were_made": "The learned potential PET-MAD-S 1.6 cooled 6 melts of about 100 atoms (starting temperature 3800 to 4400 K) at 84 to 97 K/ps, with its pressure corrected to DFT's, to 45% of their starting temperature, and then to 300 K in a few ps. VASP, in r²SCAN+rVV10 without spin, then relaxed each glass's atoms and volume at 0 K. Springs kept the hot anions from pairing. So fast a quench leaves more disorder than a real glass has, and the composition may really crystallise or unmix.", "cell": "Number 2 of 6. One cell's values scatter about the glass's.", "atoms_in_the_cell": {"Al": 8, "Ge": 8, "O": 66, "Si": 19}, "structure": {"method": "A learned potential's quench, last relaxed in r²SCAN+rVV10 by our DFT code.", "cubic_cell_side_angstrom": 11.511, "positions_angstrom": {"Al": [[9.85, 3.61, 4.47], [2.72, 4.25, 4.31], [3.36, 1.36, 3.42], [10.29, 6.33, 10.15], [8.51, 3.97, 9.54], [10.86, 3.94, 0.29], [9.8, 2.35, 7.09], [7.17, 4.1, 5.81]], "Ge": [[8.05, 0.08, 8.76], [7.31, 1.2, 5.74], [3.33, 2.46, 9.33], [10.85, 11.21, 7.97], [5.53, 10.95, 1.64], [10.56, 8.37, 6.62], [1.18, 10.68, 2.91], [7.57, 5.55, 3.29]], "O": [[4.78, 10.8, 0.06], [10.75, 2.54, 3.51], [7.53, 9.96, 8.62], [2.54, 3.85, 10.02], [11.45, 4.76, 10.21], [9.54, 3.04, 8.62], [1.87, 9.8, 1.6], [1.11, 3.79, 7.88], [5.56, 9.02, 7.21], [9.15, 5.08, 3.89], [3.03, 8.82, 11.0], [10.17, 10.04, 6.84], [1.06, 7.42, 0.49], [9.15, 7.5, 7.17], [1.34, 4.71, 5.28], [11.4, 5.89, 7.23], [7.39, 4.98, 1.63], [11.13, 7.42, 2.61], [2.1, 1.25, 9.28], [4.67, 2.12, 10.34], [0.75, 0.68, 2.27], [2.64, 2.84, 3.33], [8.89, 5.72, 9.23], [3.94, 1.29, 5.3], [6.95, 0.92, 9.8], [3.93, 3.93, 5.58], [4.63, 7.71, 4.0], [6.99, 7.33, 8.57], [10.76, 7.68, 5.05], [6.84, 3.55, 9.36], [5.77, 9.33, 2.23], [3.17, 5.59, 3.38], [10.99, 2.34, 0.82], [9.01, 3.89, 11.37], [9.69, 11.45, 9.29], [4.07, 2.38, 7.75], [8.33, 1.0, 7.21], [0.77, 10.61, 8.79], [7.65, 5.23, 7.01], [4.53, 0.48, 2.56], [5.4, 8.92, 9.85], [11.11, 7.51, 9.27], [6.66, 2.73, 0.27], [6.5, 4.74, 4.37], [10.65, 3.65, 6.08], [0.11, 9.74, 3.86], [8.49, 2.81, 5.56], [7.18, 7.25, 3.17], [10.03, 6.75, 0.26], [0.02, 5.05, 1.42], [6.11, 2.59, 6.1], [7.6, 0.73, 4.09], [2.33, 11.44, 4.13], [3.33, 7.65, 1.8], [3.51, 10.58, 9.19], [6.57, 9.25, 4.75], [7.12, 0.16, 1.56], [8.2, 2.58, 2.25], [4.15, 10.12, 5.4], [9.65, 0.49, 2.3], [1.89, 7.84, 4.01], [11.05, 1.13, 7.04], [1.83, 6.14, 8.9], [0.78, 8.26, 7.17], [2.39, 11.41, 6.95], [6.22, 11.42, 6.28]], "Si": [[4.19, 9.79, 10.45], [7.81, 3.56, 1.02], [11.32, 6.64, 1.22], [4.44, 2.62, 6.22], [1.34, 4.62, 9.27], [10.9, 1.58, 2.23], [3.25, 7.15, 3.34], [0.28, 8.1, 3.89], [8.17, 6.46, 7.89], [0.45, 4.51, 6.56], [3.16, 11.34, 5.57], [5.69, 9.94, 5.9], [6.27, 2.34, 10.25], [2.29, 8.4, 0.84], [0.65, 7.01, 8.18], [6.38, 8.82, 8.58], [2.21, 11.3, 8.58], [8.12, 0.95, 2.55], [6.03, 8.34, 3.5]]}}, "density": {"method": "The volume that VASP's r²SCAN+rVV10 gave after the learned potential's quench.", "known_error": "It was 4% from the measured density (root mean square) in 45 oxide glasses and dense films.", "g_per_cm3": 2.6}, "thermal_conductivity": {"method": "Calculated by the harmonic theory of Allen and Feldman, in r²SCAN+rVV10 without spin, by our plane-wave PAW DFT code. That relaxed the cell's atoms again at its volume, to 0.003 eV/Å, and found its force constants by perturbation theory, at 500 eV and Γ. They were interpolated to 4×4×4 wavevectors, with the long-ranged forces of the Born charges. A mode's diffusivity sums its couplings to the others by the heat flux, and we gave that sum's delta function a Gaussian's standard deviation of 1.4 meV, which is four spacings of the lower half of the modes. The modes have Bose–Einstein statistics, and the structure is frozen at every temperature. Anharmonicity, the long free paths of sound waves, any electrons' heat and a film's interfaces are left out.", "known_error": "It usually reads low, and it failed its check on films. For about 55 bulk oxide glasses at room temperature, it gave a median 0.8 of the measured value, and 0.65 to 1.1 for eight in ten. About a quarter of those were measured as diffusivities, which we multiplied by our own heat capacities. For 19 oxide and nitride films the median was 0.8 too, but that range was 0.5 to 1.6, and it predicted the changes between one laboratory's films no better than assuming none. In–Zn and In–Ga–Zn oxides read 0.45 to 0.75, and no oxide of Hf or Zr could be checked. Other temperatures are nearly unchecked, and the cold values can be much lower still, as Si₃N₄'s was at 100 K.", "at_300_k_w_per_m_k": 0.697, "along_x_y_and_z_at_300_k_w_per_m_k": [0.635, 0.742, 0.712], "by_temperature_w_per_m_k": {"100 K": 0.381, "150 K": 0.511, "200 K": 0.595, "250 K": 0.653, "300 K": 0.697, "400 K": 0.756, "500 K": 0.793, "600 K": 0.818}}, "dielectric_response": {"method": "Perturbation theory in r²SCAN+rVV10 by our DFT code, on a shifted 2×2×2 mesh, with the ions' part from the harmonic modes at Γ. One soft mode can dominate that part in a cell.", "known_error": "These weren't themselves checked against measurements. In 356 oxide cells both constants were a median 2% above those of a method in VASP, whose static constant erred by about 25% against measured oxides. That one was 1.6 to 1.8 times too high for five of nine films with much La or Zr, and only 0.4 to 0.6 of the four highest measured constants, those of Nb₂O₅, SrTa₂O₆, LaLuO₃ and a bismuth borate.", "electronic_dielectric_constant": 2.28, "static_dielectric_constant": 4.54, "mean_born_charges_e": {"Al": 2.61, "Ge": 3.25, "O": -1.63, "Si": 3.19}}, "run_times": ["r²SCAN+rVV10 relaxation, perturbation theory with a field and Allen–Feldman sums in our DFT code (101 atoms): 529 s on 16 vCPUs (AMD EPYC)."]}